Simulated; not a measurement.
{"formula": "Ag6SiO4(SO4)", "space_group": "I4_1/amd", "property": "orbital make-up of the electronic states", "method": {"name": "r²SCAN, with Löwdin's projections of the states", "program": "our DFT code", "known_error": "In our tests on 61 crystals, our DFT code and VASP agreed within 0.05 eV on a centre and 1 point on a share nine times in ten, but another choice of orbitals often changes a share by 10 to 60% of itself, and typically moves a centre by 0.1 eV, or by 0.3 for an early metal's d and 0.7 for a metal's p."}, "notes": ["Our DFT code projects the states on free atoms' orbitals, made orthogonal by Löwdin's method, and our own script averages over energy, so counts and shares are approximate.", "A shell's centre is the mean energy of the middle 80% of its filled states, over all its element's atoms, and its marks are the means around their 10% and 90% points. Its count includes its share of the bonds, so a formally empty shell has one too.", "What a shell has below the lowest energy that is counted, as in the 2s bands of N, O and F, is left out, so its count can be short.", "Energies are from the valence-band top, and states are counted down to −12 eV. A shell may have gaps between its marks, so its centre is a mean and needn't be a level. Weight in a distant band can pull a mark far out, and the centre too.", "The shares of the highest filled and the lowest empty state are means over any states that are degenerate with them. Those within 0.3 eV can differ, since a flatter band nearby can outweigh that state.", "The remaining notes are on the crystal's structure and ground state.", "r²SCAN puts Cu's and Ag's filled d levels too high, so such a compound's gap is typically 0.8 to 1.5 eV too narrow, and can close."], "caution": "Some of these results are doubtful; see the notes after them.", "values": {"filled_shells": {"Ag 4d": {"electrons_per_atom": 9.8, "centre_eV": -3.0, "lower_mark_eV": -4.7, "upper_mark_eV": -1.6}, "Si 3p": {"electrons_per_atom": 0.9, "centre_eV": -5.81, "lower_mark_eV": -6.6, "upper_mark_eV": -2.6}, "S 3p": {"electrons_per_atom": 1.2, "centre_eV": -7.99, "lower_mark_eV": -8.3, "upper_mark_eV": -5.2}, "O 2p": {"electrons_per_atom": 5.0, "centre_eV": -4.55, "lower_mark_eV": -7.8, "upper_mark_eV": -1.6}}, "shares_within_0.3_eV_of_the_valence_band_top_percent": {"Ag 4d": 48, "O 2p": 46, "the rest": 5}, "shares_within_0.3_eV_of_the_conduction_band_bottom_percent": {"Ag 4d": 28, "O 2p": 15, "the rest": 57}, "shares_of_the_highest_filled_state_percent": {"O 2p": 51, "Ag 4d": 45, "the rest": 4}, "shares_of_the_lowest_empty_state_percent": {"Ag 4d": 32, "O 2p": 12, "the rest": 56}}, "structure": {"origin_choice": 2, "cell": {"a": 6.932, "c": 18.061}, "sites": [["Ag", "8e", 0, 0.25, 0.1094], ["Ag", "16f", 0.2068, 0, 0], ["Si", "4a", 0, 0.75, 0.125], ["S", "4b", 0, 0.25, 0.375], ["O", "16h", 0, 0.0543, 0.8237], ["O", "16h", 0, 0.0749, 0.4224]], "relaxed_in": "r²SCAN", "starting_structure": "a measured one from the Crystallography Open Database"}, "ground_state": {"method": "r²SCAN", "program": "our DFT code", "energy_above_hull_meV_per_atom": 0, "magnetic_order": "none"}, "notes_on_the_results": {"notes": ["The rest of the states lies in shells that aren't named, such as most elements' outer s, or in no orbital, as between the atoms. At the conduction-band bottom it is so large that the named shells are a poor description. Most metals' empty p shells aren't projected on, so their neighbours' counts and shares take in part of that weight."]}, "run_times": {"this_property": ["Our DFT code, r²SCAN single point with density of states (32 atoms, 6×6×6 k-mesh, 9×9×9 k-mesh for the density of states): 35 s on 16 vCPUs (AMD EPYC)."]}}